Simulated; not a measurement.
{"subject": "Diffusion of one Mo adatom on Ta(100)", "series": ["Adatoms on Ta(100), in which the adatom changes", "Mo adatoms on metals' bcc (100) faces, in which the substrate's metal changes"], "substrate": "The cell has Ta₉₆ and one adatom, in 13.18 × 13.18 Å at 90°, and is 23.7 Å high. It was cut from the bcc crystal (a = 3.294 Å in r²SCAN+rVV10), and its lowest 32 atoms are held. The clean slab was relaxed in each semilocal method, also from one random shake, which found nothing lower by over 0.02 eV. No other reconstruction was tried, whatever the real face does.", "method": {"r²SCAN+rVV10": "Plane-wave PAW in the DFT code, with a cutoff of 450 eV (the middle of a smooth one), 3 × 3 k-points centred on Γ, Gaussian smearing of 0.15 eV extrapolated to zero, and a dipole correction. Spin is collinear, with a free moment. Each site and saddle is converged to 0.03 eV/Å on DFT's own forces, and each saddle's DFT curvature along its path is negative or nearly zero, unless a doubt says otherwise. Forces had an SCF tolerance of 1e-6 eV an atom, which is looser than the default. Each energy had the default, and the program's search for lower electronic states.", "PBEsol": "Converged in the same way at its own lattice constant (-0.4%), with a cutoff of 420 eV. Its points began at r²SCAN+rVV10's, and it had no search of its own for other sites or paths.", "RPBE": "Converged in the same way at its own lattice constant (+1.4%), with a cutoff of 420 eV. Its points began at r²SCAN+rVV10's, and it had no search of its own for other sites or paths.", "search": "The learned potential PET-MAD-S v1.6.0 and then PET-OMat-S v1.0.0, corrected to this case's 14 r²SCAN+rVV10 points, proposed the structures. From 5 unlike places it found 1 site and traced 1 path between sites, and 2 exchanges with one surface atom, of which DFT followed the lowest if it came within about 0.6 eV of the hops. Every energy here is DFT's, but which sites a saddle joins, and the stability of each point in other directions, rest on that corrected potential. An exchange that DFT didn't follow can still end far below the adatom's lowest site.", "left_out": "The energies have no zero-point or thermal part, and no spin–orbit coupling. The cell is neutral, and the surface has no defects but those named."}, "known_errors": ["Against 87 measured barriers on flat faces, mostly of metals, r²SCAN+rVV10's median error is 26% (0.08 eV), more often too high than too low, which misses our mark of 20%. Between cases that share an adatom or a substrate and differ by over 0.1 eV, it has the right order in 169 of 186 pairs, with a mean error of 47% of the mean difference. The measurements have errors too, and those of different laboratories sometimes differ severalfold. On the 67 that all three have, the median errors are 25% in r²SCAN+rVV10, 26% in PBEsol and 19% in RPBE.", "Against 26 measured adsorption energies of metal atoms, nearly all on metals, r²SCAN+rVV10's median error is 26% (0.53 eV; always guessing the measured median gives 15%), and it binds too strongly in 21. That misses our mark of 10%.", "A harder search from other starts, begun on another potential, was made for 24 random cases of this sort. It changed none of 31 barriers by over 0.03 eV, and 2 more had a value in only one of the searches. Rearranged structures are only met by chance, and it met one over 0.1 eV below the usual search's lowest in 1 of those cases. In one its lowest site was 1.6 eV (20%) higher.", "In 15 random cases on flat metals, two more layers with a finer k-mesh and more vacuum changed barriers by a mean of 0.01 eV (2% of their mean size) and at most 0.03 eV, and adsorption energies by a mean of 0.04 eV (1% or less of their mean size) and at most 0.14 eV. In 1 case the larger cell gave no barrier. In one more the two cells' lowest sites were unlike structures, 2.8 eV apart.", "In 11 random cases on flat metals, a wider cell changed barriers by a mean of 0.01 eV (3% of their mean size) and at most 0.07 eV, and adsorption energies by a mean of 0.04 eV (1% of their mean size) and at most 0.11 eV. In one more the two cells' lowest sites were unlike structures, 1.1 eV apart."], "meanings": "An adsorption energy is from the clean slab and the free atom, and is negative where the atom binds. A barrier for hopping is the highest saddle on the lowest route that was found from the adatom's lowest site to a copy of it, less that site's energy. A structure counts as rearranged, and not as a site, if an atom of the slab has left its place, or if the adatom lies over 2 Å below where it would touch the slab from above (by covalent radii).", "energies_eV": {"barrier for hopping, in the easiest direction": {"r²SCAN+rVV10": 1.319, "PBEsol": 1.402, "RPBE": 1.381}, "adsorption energy": {"r²SCAN+rVV10": -5.683, "PBEsol": -6.86, "RPBE": -5.508}}, "agreement_between_methods": ["The barrier for hopping spans 0.083 eV among these 3 methods, or 6% of their mean size.", "The adsorption energy spans 1.352 eV among these 3 methods, or 22% of their mean size.", "They agree on the sign of each energy that more than one of them gives."], "rates_per_second": {"about": "At 25, 100, 250 and 400 °C, for crossing one copy of that saddle from the site that its barrier counts from, by transition-state theory with no tunnelling or recrossing. Every method takes r²SCAN+rVV10's prefactors, which treat the adatom alone, on a held slab, as a quantum harmonic oscillator. The prefactors haven't been checked against measurements, and an error of 0.1 eV in a barrier changes a rate 49-fold at 25 °C and 5.6-fold at 400 °C.", "hopping, in the easiest direction": {"prefactor": "3.9e12, 3.9e12, 3.9e12, 3.9e12 (from vibrations of 4.4, 4.4 and 6.2 THz at the site, and 5.0 and 6.4 THz across the saddle)", "r²SCAN+rVV10": "2.0e-10, 6.0e-6, 7.6e-1, 5.2e2", "PBEsol": "7.9e-12, 4.5e-7, 1.2e-1, 1.2e2", "RPBE": "1.8e-11, 8.7e-7, 1.9e-1, 1.8e2", "fastest_over_slowest": "25, 13, 6.3, 4.2"}}, "routes_in_r²SCAN+rVV10": {"barrier for hopping, in the easiest direction": "Routes of this height span the whole plane. On the corrected potential one of them has 1 move, of 3.3 Å, and advances by (3.3, 0.0) Å."}, "sites_and_saddles_in_r²SCAN+rVV10": {"lowest site": {"place": "a fourfold hollow", "nearest_neighbours_A": "4 Ta at 2.57, 1 Ta at 3.05", "height_over_the_clean_slab's_outermost_atom_A": 1.48, "most_displaced_atom_of_the_slab": "Ta, by 0.19 Å", "adatom's_Bader_charge_e": -0.78, "adatom's_Hirshfeld_moment_muB": 0.0, "change_in_the_work_function_eV": -0.12, "atoms_around_the_adatom_A": "Mo 0.00 0.00 0.00; Ta 1.55 -1.55 -1.35; Ta -1.55 -1.55 -1.35; Ta 1.55 1.55 -1.35; Ta -1.55 1.55 -1.35; Ta 0.00 0.00 -3.05"}, "saddle of the hop": {"energy_over_the_lowest_site_eV": 1.319, "place": "a bridge", "nearest_neighbours_A": "2 Ta at 2.32", "height_over_the_clean_slab's_outermost_atom_A": 1.08, "most_displaced_atom_of_the_slab": "Ta, by 0.53 Å", "adatom's_Bader_charge_e": -0.63, "adatom's_Hirshfeld_moment_muB": 0.33, "cell's_moment_muB": 0.42, "change_in_the_work_function_eV": 0.09, "adatom's_rough_share_of_the_motion_along_the_path": 0.91, "atoms_around_the_adatom_A": "Mo 0.00 0.00 0.00; Ta 0.00 2.15 -0.89; Ta 0.00 -2.15 -0.89; Ta 1.56 0.00 -2.40; Ta -1.57 0.00 -2.40; Ta 3.18 1.66 -1.03; Ta 3.19 -1.66 -1.03; Ta -3.20 1.66 -1.03; Ta -3.20 -1.66 -1.03"}}, "clean_surface": {"work_function_eV": {"r²SCAN+rVV10": 3.9, "PBEsol": 3.87, "RPBE": 3.62}, "top_layer's_d_band_centre_from_the_Fermi_level_eV": {"r²SCAN+rVV10": {"Ta": 0.92}}}, "free_atom": {"moment_muB": {"r²SCAN+rVV10": 6.0, "PBEsol": 6.0, "RPBE": 6.0}}, "run_times": ["r²SCAN+rVV10 relaxation of a bulk metal in the DFT code (1 atoms): 12 s on 8 vCPUs (AMD EPYC).", "r²SCAN+rVV10 relaxation of a clean slab (96 atoms): 1,426 s on 16 vCPUs (AMD EPYC).", "search for sites and paths on the learned potential PET-MAD-S v1.6.0 (97 atoms): 145 s on 8 vCPUs (Intel Xeon).", "r²SCAN+rVV10 single points that steer the search in the DFT code, 4 runs (97 atoms): 37 to 59 s each on one H100.", "search for sites and paths on the learned potential PET-OMat-S v1.0.0, corrected to the DFT points so far, 2 runs (97 atoms): 167 to 265 s each on 8 vCPUs (AMD EPYC, Intel Xeon).", "r²SCAN+rVV10 points that settle a minimum, and its search for lower states, in the DFT code (97 atoms): 73 s on one H100.", "r²SCAN+rVV10 points that settle a saddle, and its search for lower states, in the DFT code (97 atoms): 174 s on one H100.", "r²SCAN+rVV10 single point of a clean slab, with the search for lower states, in the DFT code (96 atoms): 3,203 s on 16 vCPUs (AMD EPYC).", "r²SCAN+rVV10 states of a free atom in the DFT code (1 atoms): 25 s on 8 vCPUs (AMD EPYC).", "r²SCAN+rVV10 single points for the adatom's vibrations in the DFT code, 2 runs (97 atoms): 31 to 143 s each on one H100.", "PBEsol relaxation of a bulk metal in the DFT code (1 atoms): 8 s on 8 vCPUs (AMD EPYC).", "PBEsol relaxation of a clean slab, 2 runs (96 atoms): 50 to 502 s each on 16 vCPUs (AMD EPYC).", "PBEsol single point of a clean slab, with the search for lower states, in the DFT code (96 atoms): 601 s on 16 vCPUs (AMD EPYC).", "PBEsol states of a free atom in the DFT code (1 atoms): 10 s on 8 vCPUs (AMD EPYC).", "PBEsol points that settle a minimum, and its search for lower states, in the DFT code (97 atoms): 40 s on one H100.", "PBEsol points that settle a saddle, and its search for lower states, in the DFT code (97 atoms): 122 s on one H100.", "RPBE relaxation of a bulk metal in the DFT code (1 atoms): 9 s on 8 vCPUs (AMD EPYC).", "RPBE relaxation of a clean slab, 2 runs (96 atoms): 108 to 612 s each on 16 vCPUs (AMD EPYC, Intel Xeon).", "RPBE single point of a clean slab, with the search for lower states, in the DFT code (96 atoms): 774 s on 16 vCPUs (Intel Xeon).", "RPBE states of a free atom in the DFT code (1 atoms): 9 s on 8 vCPUs (AMD EPYC).", "RPBE points that settle a minimum, and its search for lower states, in the DFT code (97 atoms): 59 s on one H100.", "RPBE points that settle a saddle, and its search for lower states, in the DFT code (97 atoms): 110 s on one H100."]}